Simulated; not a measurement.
{"formula": "La4NiSn8", "space_group": "Pmm2", "property": "orbital make-up of the electronic states", "method": {"name": "r²SCAN, with Löwdin's projections of the states", "program": "our DFT code", "known_error": "In our tests on 61 crystals, our DFT code and VASP agreed within 0.05 eV on a centre and 1 point on a share nine times in ten, but another choice of orbitals often changes a share by 10 to 60% of itself, and typically moves a centre by 0.1 eV, or by 0.3 for an early metal's d and 0.7 for a metal's p."}, "notes": ["Our DFT code projects the states on free atoms' orbitals, made orthogonal by Löwdin's method, and our own script averages over energy, so counts and shares are approximate.", "A shell's centre is the mean energy of the middle 80% of its filled states, over all its element's atoms, and its marks are the means around their 10% and 90% points. Its count includes its share of the bonds, so a formally empty shell has one too.", "Energies are from the Fermi level, and states are counted down to −12 eV, or −17 for La 5d, Sn 5s and Sn 5p. A shell may have gaps between its marks, so its centre is a mean and needn't be a level. Weight in a distant band can pull a mark far out, and the centre too.", "Densities of states are of both spins, and are converged to about 5%, except beside narrow peaks and in dips. Those at the Fermi level are averaged over about 0.1 eV, so beside a steep edge they take in its tail.", "The rest of the states lies in shells that aren't named, such as most elements' outer s, or in no orbital, as between the atoms. Most metals' empty p shells aren't projected on, so their neighbours' counts and shares take in part of that weight.", "The d shell of La is wide enough to take in part of the neighbours' states, so its weight in the filled states and at the Fermi level can be too high.", "The f shell of La is empty in the free atom, so its count is mixed in from other states, and its weight in the filled states and at the Fermi level depends much on the projection.", "These states are calculated without spin–orbit coupling, which would split Sn 5p."], "structure": {"cell": {"a": 4.478, "b": 4.564, "c": 17.914}, "sites": [["La", "1a", 0, 0, 0], ["La", "1b", 0, 0.5, 0.5016], ["La", "1c", 0.5, 0, 0.2097], ["La", "1d", 0.5, 0.5, 0.7117], ["Ni", "1a", 0, 0, 0.7947], ["Sn", "1a", 0, 0, 0.3578], ["Sn", "1a", 0, 0, 0.6541], ["Sn", "1b", 0, 0.5, 0.1597], ["Sn", "1b", 0, 0.5, 0.8626], ["Sn", "1c", 0.5, 0, 0.5502], ["Sn", "1c", 0.5, 0, 0.8619], ["Sn", "1d", 0.5, 0.5, 0.0541], ["Sn", "1d", 0.5, 0.5, 0.3536]], "relaxed_in": "r²SCAN", "starting_structure": "a calculated one from the Alexandria database"}, "values": {"filled_shells": {"La 5d": {"electrons_per_atom": 2.2, "centre_eV": -1.91, "lower_mark_eV": -6.8, "upper_mark_eV": -0.4}, "La 4f": {"electrons_per_atom": 0.1, "centre_eV": -1.31, "lower_mark_eV": -4.7, "upper_mark_eV": -0.2}, "Ni 3d": {"electrons_per_atom": 8.9, "centre_eV": -1.91, "lower_mark_eV": -2.9, "upper_mark_eV": -0.9}, "Sn 5s": {"electrons_per_atom": 1.4, "centre_eV": -7.02, "lower_mark_eV": -8.9, "upper_mark_eV": -3.6}, "Sn 5p": {"electrons_per_atom": 2.6, "centre_eV": -2.11, "lower_mark_eV": -6.0, "upper_mark_eV": -0.5}}, "states_at_the_fermi_level_per_eV_per_atom": 0.37, "mean_states_per_eV_per_atom_in_ranges_from_the_fermi_level": {"−1.5 to 0 eV": 0.85, "−0.3 to 0 eV": 0.49, "0 to 0.3 eV": 0.45, "0 to 1.5 eV": 0.44}, "shares_at_the_fermi_level_percent": {"Sn 5p": 45, "La 5d": 37, "Ni 3d": 7, "La 4f": 5, "Sn 5s": 4, "the rest": 3}, "states_at_the_fermi_level_per_eV_per_atom_of_its_element": {"La 5d": 0.44, "La 4f": 0.061, "Ni 3d": 0.35, "Sn 5s": 0.022, "Sn 5p": 0.27}}, "ground_state": {"method": "r²SCAN", "program": "our DFT code", "energy_above_hull_meV_per_atom": 13, "magnetic_order": "none"}, "notes_on_the_results": {"notes": ["Within 1.5 eV of the Fermi level the density of states, per eV and atom and averaged over about 0.1 eV, is highest (1.15) at −1.00 eV. It stays above half of that from −2.88 to −0.23 eV, which reaches beyond those 1.5 eV. Within 1.5 eV of the Fermi level it is lowest (0.29) at +0.70 eV."]}, "run_times": {"this_property": ["Our DFT code, r²SCAN single point with density of states (13 atoms, 192 k-points, 900-point k-mesh for the density of states): 1.7 min on 16 vCPUs (AMD EPYC)."]}}